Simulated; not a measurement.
{"material": "amorphous SiO₂/largely crystalline HfO₂ with an oxide layer of 50% Ba and 50% Ta", "family": "dipole layers between amorphous silica and largely crystalline hafnia", "design": {"dopant": "Ta", "codopant": "Ba", "share": 50}, "added_cations_1e14_per_cm2": {"Ba": 3.63, "Ta": 3.63}, "method": "Learned potentials made this structure. NEP89 quenched the two films, and PET-MAD relaxed them, and then, with every mass set to 25 u, melted the middle of the stack at 5000 K, held it at 3200 K for 4.5 ps, cooled it to 1400 K in 9 ps and then to 100 K, and relaxed it. r²SCAN at 500 eV (PAW, Γ point, dipole correction) then relaxed it for up to 12 steps, towards 0.12 eV/Å. Atoms tagged 0 stayed where the potentials put them, and those tagged 2 moved as one body. The undoped stacks' and crystalline oxides' values were calculated beforehand in the DFT code, with the same PAW files. A threshold shift is the vacuum step of a blank, which is the same stack with a layer of HfO₂, less this stack's.", "check_against_measurements": "This method missed its check: for six elements, differences between mean shifts were 0.32 V off, where 0.25 was allowed and predicting no change gives 0.44. That supports a large change's direction, and not its size. The other quantities are unchecked. No measured shift was compared for Ba.", "limits": "There is no silicon channel, gate metal or fixed charge, and the layer was put at the interface by hand. The potentials have no explicit long-range electrostatics. PET-MAD's energies favour large dipoles more than r²SCAN's do, so it probably exaggerates differences between layers. The slab's free faces can set its gap. The melt's height is fixed by an assumed volume for each oxide, which the added thickness mostly repeats.", "note": "This is one small glass. Its step scatters from glass to glass by 0.6 to 1.2 V, depending on the layer, so only the mean of many is a prediction. A state's shares are as the DFT code divides it among the atoms, and another division would give other shares.", "zero_of_the_shifts": "The blank only adds HfO₂ to HfO₂, which should shift nothing, yet its vacuum step lies 0.26 ± 0.05 V from that of the stack with no layer, for an unknown cause. So the zero of these shifts is unsure by about that much, and those from the blank were mostly more negative than the measured ones.", "threshold_shift_of_all_cells_V": {"mean": -0.731, "standard_error": 0.082, "cells": 128, "mean_from_the_stack_with_no_layer": -0.466}, "r2SCAN": {"vacuum_step_hafnia_less_silica_eV": -0.301, "slab_gap_eV": 3.298, "highest_filled_state_shares": {"Si": 0.0, "O": 0.95, "Hf": 0.05, "Ba": 0.0, "Ta": 0.0}, "lowest_empty_state_shares": {"Si": 0.03, "O": 0.37, "Hf": 0.0, "Ba": 0.01, "Ta": 0.58}, "threshold_shift_V": -1.552, "largest_force_left_eV_per_angstrom": 0.098, "dopants": {"Ba": {"effective_coordination_number": 5.6, "oxygen_bond_angstrom": 2.689, "share_of_its_oxygens_on_Si": 0.5, "share_of_its_oxygens_on_Hf": 0.45}, "Ta": {"effective_coordination_number": 4.67, "oxygen_bond_angstrom": 1.922, "share_of_its_oxygens_on_Si": 0.33, "share_of_its_oxygens_on_Hf": 0.44}}, "Si_O_Si_bridges": 42, "oxygens_on_one_Si": 12, "O_O_bonds": 0}, "structure_from_the_learned_potentials": {"cell_angstrom": [10.5, 10.5, 30.0], "elements": "Si Si Si O O O O O Si O O O O O O O O O Si O Si O O O Si O O O O O Si O Si O O Si Si O Si Si Si O O O Si O O O Si O O Si O Si Si O O O O O O O O Si O O O Si Si O Si Si Hf O O Hf Hf O Hf O O O O O O Hf O Hf O Hf Hf O O Hf Hf O O O O Hf O O Hf O O O O Hf Hf Hf O Hf O O O O O Hf O O O O O Hf O Hf Hf O Hf O O O Hf O Hf O O O O O Hf O O O O O Ba O O O O Ta O Ta O Ta O Ta O Ba O Ba O Ba O O", "tags": "1010001100100101101101001010101101011000111101100110110100011001010110001221222122211212222212121222111211211122111121211121212211112222212111211111111111111111111111", "positions_angstrom": [[7.128, 3.757, 15.994], [5.356, 6.507, 6.014], [5.539, 1.595, 9.3], [4.18, 5.397, 5.853], [1.628, 4.806, 5.781], [1.114, 8.47, 7.948], [5.05, 2.468, 10.557], [3.011, 2.608, 12.1], [8.049, 5.33, 6.226], [6.78, 2.412, 8.678], [7.744, 9.527, 11.098], [6.089, 2.103, 6.162], [2.906, 4.525, 8.077], [9.838, 10.04, 12.408], [0.042, 10.028, 6.149], [9.472, 1.15, 10.29], [8.621, 3.839, 16.505], [6.75, 5.894, 5.42], [2.844, 5.565, 9.321], [5.31, 9.458, 12.163], [1.043, 8.726, 6.356], [5.253, 3.88, 12.532], [2.514, 9.02, 5.796], [9.442, 9.755, 8.482], [0.339, 1.816, 9.665], [4.476, 9.098, 7.7], [0.239, 6.435, 14.822], [7.927, 3.803, 6.734], [2.516, 5.821, 13.587], [8.487, 1.21, 6.931], [0.212, 4.872, 10.702], [1.665, 1.208, 10.352], [0.017, 8.71, 9.106], [0.195, 5.332, 12.289], [3.513, 2.834, 6.14], [1.806, 1.49, 11.969], [8.735, 0.292, 11.443], [0.571, 7.324, 5.695], [4.574, 1.642, 6.513], [4.758, 7.742, 8.534], [4.127, 3.528, 11.384], [0.46, 3.361, 10.158], [5.607, 8.105, 9.886], [2.001, 10.398, 12.485], [0.358, 5.767, 6.134], [0.552, 2.047, 12.725], [0.793, 9.126, 10.446], [5.62, 6.753, 7.596], [9.351, 6.058, 8.66], [1.416, 5.771, 10.052], [9.252, 5.104, 9.966], [4.083, 9.208, 6.119], [3.744, 4.817, 10.495], [1.065, 6.393, 13.397], [9.804, 0.37, 7.353], [9.597, 7.451, 9.418], [4.896, 7.964, 5.394], [0.142, 5.61, 7.755], [4.504, 1.344, 8.118], [6.132, 2.696, 16.621], [7.149, 5.789, 18.524], [0.369, 1.413, 8.058], [4.37, 0.25, 5.695], [7.355, 6.42, 17.045], [9.456, 5.36, 5.399], [0.849, 7.936, 12.804], [3.315, 7.041, 8.7], [0.819, 9.355, 12.043], [6.118, 9.38, 10.789], [8.207, 6.273, 7.546], [3.06, 4.377, 6.454], [7.349, 2.369, 7.142], [9.927, 3.388, 18.032], [9.876, 5.156, 24.549], [6.38, 7.963, 24.605], [4.705, 4.861, 20.348], [1.13, 9.114, 24.174], [9.878, 10.406, 24.55], [8.127, 3.863, 24.178], [1.658, 0.787, 18.702], [1.128, 7.644, 22.783], [1.126, 5.12, 22.591], [2.877, 5.156, 24.545], [1.464, 5.974, 18.875], [4.188, 8.849, 19.216], [2.878, 1.28, 23.075], [7.316, 3.318, 14.366], [8.13, 9.113, 24.178], [6.375, 2.713, 24.606], [6.377, 1.277, 23.08], [1.127, 3.864, 24.173], [8.126, 2.392, 22.792], [2.895, 3.79, 20.882], [2.879, 6.53, 23.075], [6.098, 0.779, 17.249], [4.636, 10.369, 22.592], [6.152, 8.975, 20.953], [2.879, 7.966, 24.6], [4.633, 5.12, 22.593], [4.628, 3.864, 24.175], [6.225, 8.241, 14.464], [7.798, 0.256, 16.291], [0.902, 10.497, 20.294], [8.129, 7.643, 22.789], [4.555, 1.076, 18.694], [5.912, 0.175, 9.872], [8.127, 5.117, 22.595], [1.044, 4.854, 20.508], [8.014, 9.706, 20.46], [8.036, 2.512, 20.498], [4.63, 7.644, 22.787], [9.876, 1.278, 23.078], [2.848, 6.364, 20.899], [4.318, 3.709, 18.802], [7.797, 1.438, 12.189], [6.253, 6.354, 20.906], [8.127, 10.368, 22.595], [4.863, 10.438, 20.371], [6.377, 5.154, 24.552], [9.678, 1.078, 21.019], [10.381, 9.472, 16.294], [2.984, 0.936, 20.911], [1.126, 10.369, 22.591], [9.45, 0.278, 17.358], [9.881, 7.965, 24.601], [6.06, 7.717, 19.236], [4.632, 9.114, 24.176], [1.126, 2.393, 22.784], [8.238, 5.706, 20.283], [10.48, 1.878, 16.77], [6.566, 1.1, 20.952], [10.037, 6.293, 21.032], [6.379, 6.527, 23.079], [4.628, 2.394, 22.786], [9.877, 6.529, 23.077], [6.378, 10.404, 24.554], [2.879, 10.406, 24.544], [8.874, 6.818, 16.593], [2.876, 2.716, 24.599], [1.154, 3.313, 19.106], [2.966, 2.399, 19.362], [1.645, 8.682, 20.064], [9.878, 2.715, 24.602], [9.714, 9.889, 19.215], [8.47, 1.999, 18.619], [4.948, 10.421, 15.921], [8.838, 8.521, 14.596], [3.474, 8.72, 14.451], [0.817, 4.618, 16.67], [6.399, 7.715, 17.179], [2.003, 7.535, 17.267], [0.313, 6.294, 17.11], [5.37, 1.157, 13.695], [2.734, 7.421, 19.227], [9.496, 3.883, 20.35], [5.045, 9.548, 14.126], [9.698, 5.454, 18.469], [6.406, 2.424, 13.018], [6.705, 3.943, 20.439], [4.082, 6.396, 15.482], [6.77, 10.048, 18.829], [10.369, 3.501, 14.482], [8.112, 7.803, 19.848], [2.294, 10.117, 16.436], [6.623, 5.332, 15.982], [4.444, 6.393, 18.917]]}, "structure_after_r2SCAN": {"cell_angstrom": [10.5, 10.5, 30.0], "elements": "Si Si Si O O O O O Si O O O O O O O O O Si O Si O O O Si O O O O O Si O Si O O Si Si O Si Si Si O O O Si O O O Si O O Si O Si Si O O O O O O O O Si O O O Si Si O Si Si Hf O O Hf Hf O Hf O O O O O O Hf O Hf O Hf Hf O O Hf Hf O O O O Hf O O Hf O O O O Hf Hf Hf O Hf O O O O O Hf O O O O O Hf O Hf Hf O Hf O O O Hf O Hf O O O O O Hf O O O O O Ba O O O O Ta O Ta O Ta O Ta O Ba O Ba O Ba O O", "tags": "1010001100100101101101001010101101011000111101100110110100011001010110001221222122211212222212121222111211211122111121211121212211112222212111211111111111111111111111", "positions_angstrom": [[7.037, 3.426, 15.846], [5.356, 6.507, 6.014], [5.566, 1.555, 9.297], [4.18, 5.397, 5.853], [1.628, 4.806, 5.781], [1.114, 8.47, 7.948], [5.144, 2.379, 10.647], [3.016, 2.525, 12.029], [8.049, 5.33, 6.226], [6.78, 2.412, 8.678], [7.816, 9.417, 10.992], [6.089, 2.103, 6.162], [2.906, 4.525, 8.077], [9.836, 9.958, 12.412], [0.042, 10.028, 6.149], [9.507, 1.09, 10.29], [8.518, 3.514, 16.38], [6.75, 5.894, 5.42], [2.86, 5.554, 9.323], [5.344, 9.473, 12.029], [1.043, 8.726, 6.356], [5.185, 3.852, 12.573], [2.514, 9.02, 5.796], [9.442, 9.755, 8.482], [0.362, 1.77, 9.664], [4.476, 9.098, 7.7], [0.258, 6.228, 14.743], [7.927, 3.803, 6.734], [2.515, 5.711, 13.342], [8.487, 1.21, 6.931], [0.216, 4.816, 10.656], [1.712, 1.147, 10.28], [0.017, 8.71, 9.106], [0.13, 5.242, 12.233], [3.513, 2.834, 6.14], [1.828, 1.395, 11.904], [8.759, 0.198, 11.413], [0.571, 7.324, 5.695], [4.574, 1.642, 6.513], [4.758, 7.742, 8.534], [4.125, 3.501, 11.392], [0.48, 3.326, 10.087], [5.647, 8.053, 9.85], [2.009, 10.321, 12.448], [0.358, 5.767, 6.134], [0.54, 1.969, 12.574], [0.792, 9.095, 10.446], [5.62, 6.753, 7.596], [9.351, 6.058, 8.66], [1.434, 5.735, 10.058], [9.252, 5.07, 9.93], [4.083, 9.208, 6.119], [3.791, 4.756, 10.439], [1.045, 6.26, 13.312], [9.804, 0.37, 7.353], [9.603, 7.444, 9.414], [4.896, 7.964, 5.394], [0.142, 5.61, 7.755], [4.504, 1.344, 8.118], [6.092, 2.337, 16.495], [7.037, 5.381, 18.332], [0.369, 1.413, 8.058], [4.37, 0.25, 5.695], [7.27, 6.057, 16.876], [9.456, 5.36, 5.399], [0.813, 7.834, 12.776], [3.315, 7.041, 8.7], [0.813, 9.273, 12.053], [6.197, 9.336, 10.7], [8.207, 6.273, 7.546], [3.06, 4.377, 6.454], [7.349, 2.369, 7.142], [9.825, 3.023, 17.881], [9.77, 4.666, 24.392], [6.273, 7.472, 24.447], [4.625, 4.39, 20.208], [1.023, 8.624, 24.016], [9.772, 9.916, 24.393], [8.02, 3.373, 24.021], [1.382, 0.424, 18.572], [1.022, 7.154, 22.626], [1.02, 4.629, 22.434], [2.77, 4.666, 24.388], [1.277, 5.66, 18.74], [4.116, 8.42, 18.987], [2.772, 0.79, 22.918], [7.242, 3.04, 14.222], [8.024, 8.623, 24.021], [6.268, 2.223, 24.448], [6.271, 0.787, 22.923], [1.021, 3.374, 24.016], [8.019, 1.902, 22.634], [2.802, 3.3, 20.75], [2.772, 6.04, 22.918], [6.18, 0.438, 17.183], [4.53, 9.879, 22.435], [6.032, 8.516, 20.793], [2.772, 7.476, 24.443], [4.527, 4.63, 22.436], [4.522, 3.373, 24.018], [6.193, 8.011, 14.221], [7.883, -0.181, 16.261], [0.803, 10.025, 20.19], [8.022, 7.153, 22.632], [4.439, 0.628, 18.494], [6.014, 0.117, 9.747], [8.021, 4.626, 22.438], [0.952, 4.455, 20.35], [7.915, 9.246, 20.318], [7.953, 2.065, 20.355], [4.524, 7.154, 22.63], [9.769, 0.787, 22.92], [2.72, 5.872, 20.729], [4.222, 3.262, 18.661], [7.744, 1.269, 12.126], [6.158, 5.886, 20.746], [8.021, 9.877, 22.438], [4.768, 9.992, 20.187], [6.271, 4.664, 24.395], [9.565, 0.621, 20.866], [10.509, 9.112, 16.206], [2.866, 0.462, 20.728], [1.02, 9.879, 22.434], [9.583, -0.09, 17.273], [9.775, 7.475, 24.444], [5.961, 7.277, 19.083], [4.525, 8.624, 24.018], [1.019, 1.902, 22.626], [8.141, 5.264, 20.088], [10.415, 1.593, 16.58], [6.46, 0.655, 20.794], [9.932, 5.837, 20.875], [6.273, 6.037, 22.922], [4.522, 1.904, 22.628], [9.771, 6.038, 22.919], [6.272, 9.914, 24.396], [2.773, 9.916, 24.386], [8.787, 6.466, 16.426], [2.77, 2.226, 24.442], [1.106, 3.009, 18.884], [2.838, 1.985, 19.213], [1.645, 8.281, 19.896], [9.772, 2.225, 24.445], [9.63, 9.397, 19.1], [8.378, 1.562, 18.46], [5.059, 10.116, 15.81], [8.817, 8.291, 14.531], [3.472, 8.554, 14.276], [0.694, 4.296, 16.493], [6.294, 7.335, 17.01], [2.038, 7.098, 17.109], [0.232, 5.959, 16.981], [5.259, 1.041, 13.623], [2.68, 6.966, 19.049], [9.409, 3.435, 20.154], [5.047, 9.374, 13.992], [9.573, 5.071, 18.315], [6.279, 2.254, 12.846], [6.616, 3.485, 20.251], [4.138, 6.17, 15.196], [6.655, 9.619, 18.724], [10.164, 3.311, 14.337], [8.005, 7.353, 19.688], [2.492, 9.682, 16.539], [6.536, 4.996, 15.796], [4.362, 5.938, 18.797]]}, "run_times": ["melt and quench of 2 cells with the learned potential PET-MAD, 64 runs (166 atoms): 1,967 to 9,373 s each on 4 vCPUs (AMD EPYC, Intel Xeon).", "r²SCAN relaxation, 128 runs (166 atoms): 128 to 1,095 s each on 16 vCPUs (AMD EPYC, Intel Xeon).", "HSE06 single point, 4 runs (166 atoms): 546 to 1,048 s each on 16 vCPUs (AMD EPYC, Intel Xeon)."]}